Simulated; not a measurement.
{"formula": "Ba2ZrMoO6", "space_group": "I4/mmm", "property": "lattice thermal conductivity", "of": {"temperature_K": 600}, "method": {"name": "the phonons' Boltzmann equation with three-phonon, four-phonon and isotope scattering but none by spins, and wave-like tunnelling between branches, on forces from r²SCAN+U", "program": "The DFT code, phono3py 4.13 and FourPhonon 1.3, with our own scripts for the force constants", "known_error": "Our test against measurement left out runs that failed such a check."}, "notes": ["The crystal is taken as perfectly ordered, and any mixing of its elements on one kind of site, as in a solid solution, would usually lower the conductivity, and greatly if their masses differ widely.", "The forces are those of the antiferromagnetic state that was calculated, at 0 K. Heat that the spins carry is left out, and so is their scattering of phonons. That scattering would lower the lattice's part, above all where the spins are disordered. In our test at 300 K, MnF₂, MnO and MnTe, and NiO and Fe₂O₃ with a U, came out at 0.7 to 1.4 times their measured conductivities, but Cr₂O₃ at 3.4 times.", "An element's sites are numbered in the order in which the structure lists them.", "Wavevectors q are in the reciprocal axes of the conventional cell.", "The remaining notes are on the crystal's structure and ground state.", "The gap in r²SCAN+U may be too narrow, but a U on Mo or W can also open a gap in a crystal that is really a metal.", "r²SCAN+U can choose the wrong magnetic order, or give one to a crystal that really has none.", "With a U, an order of the d orbitals can distort a crystal far more than it really does."], "caution": "Some of these results are doubtful; see the notes after them.", "values": {"conductivity_W_per_m_K": null}, "structure": {"cell": {"a": 5.826, "c": 8.394}, "sites": [["Ba", "4d", 0, 0.5, 0.25], ["Zr", "2a", 0, 0, 0], ["Mo", "2b", 0, 0, 0.5], ["O", "4e", 0, 0, 0.2487], ["O", "8h", 0.2553, 0.2553, 0]], "relaxed_in": "r²SCAN+U (U = 2.7 eV on Mo)", "starting_structure": "a calculated one from the Alexandria database"}, "ground_state": {"method": "r²SCAN+U", "program": "dft", "energy_above_hull_meV_per_atom": 2, "magnetic_order": "antiferromagnetic"}, "notes_on_the_results": {"notes": ["Those differ slightly, which adds to the error of any difference between the runs, and can by itself fail a check.", "The conductivity isn't settled, since the fitted force constants miss the harmonic forces by 14.0%, where the limit is 5%. That is a failure of the fit, which in a magnet or a metal can come of the electrons changing their state as the atoms move.", "The fitted force constants miss the cubic forces by 51.9%, where the limit is 25%. That is a failure of the fit, which in a magnet or a metal can come of the electrons changing their state as the atoms move. The solution itself came to 3.36 W/(m K), as a mean over directions. That and the figures below may be far off, and count as no values. The force constants were fitted to the forces in 44 randomly displaced supercells, with Born charges found by perturbation theory with PBEsol+U, on the crystal as relaxed in that, with a U of 4.38 eV on Mo.", "By direction, the solution came to 3.51 W/(m K) in the plane of a and b, and 3.07 along c.", "The heat capacity is 2.76 MJ/(m³ K). In displacements as large as classical thermal motion's, the cubic forces are 26% of the harmonic ones. The strongest bonds set that figure, which says little of a loosely held atom. Over all the modes, most of which carry little heat, the phonons' widths are on average 5.1% of their frequencies. Four-phonon collisions make 8% of the scattering of those that carry the heat.", "Half of the heat is carried by phonons below 123 cm⁻¹, and nine tenths below 293, in a spectrum that reaches 789. Half is carried by free paths of over 3.6 nm, in modes that hold 4.4% of the heat capacity. Half is carried by phonons that are faster than 3.0 km/s, and half by those that live longer than 1.7 ps. These medians follow whichever modes still carry the heat, so more scattering can raise them.", "By frequency, in steps of 50 cm⁻¹ from zero, the shares of the heat are 18, 29, 15, 18, 7, 4, 4 and 2%, with 4% above 400. By branch, counted from the lowest at each wavevector, the first 6 carry 13, 12, 21, 1, 1 and 1%, and the other 24 together 51%.", "These are the 8 modes with the largest shares of the heat on this mesh of 810 wavevectors, each with its number of equivalent wavevectors, its frequency, speed and lifetime, and their joint share: branch 3 at q = (1/9, 0, 0), ×4, 42 cm⁻¹, 6.3 km/s, 15 ps, 5.0%; branch 3 at q = (1/9, 0, 1/5), ×8, 62 cm⁻¹, 5.7 km/s, 8.5 ps, 4.9%; branch 3 at q = (1/9, 1/9, 1/5), ×8, 73 cm⁻¹, 5.4 km/s, 5.2 ps, 2.3%; branch 3 at q = (0, 0, 1/5), ×2, 51 cm⁻¹, 5.9 km/s, 9.6 ps, 1.9%; branch 1 at q = (1/9, 0, 0), ×4, 20 cm⁻¹, 3.1 km/s, 20 ps, 1.7%; branch 3 at q = (1/9, 1/9, 0), ×4, 59 cm⁻¹, 5.7 km/s, 6.0 ps, 1.5%; branch 1 at q = (1/9, 0, 1/5), ×8, 36 cm⁻¹, 3.3 km/s, 7.6 ps, 1.5%; branch 2 at q = (1/9, 0, 0), ×4, 25 cm⁻¹, 3.6 km/s, 12 ps, 1.3%. The modes nearest Γ also stand for the longer waves that the mesh misses, so their shares, and those of the lowest frequencies, depend on the mesh.", "It would be 8% higher without four-phonon scattering, the same with one isotope of each element, and 1% lower by relaxation times, which treat every collision as resisting the flow. Tunnelling between modes gives 18% of it, or 0.61 W/(m K), which is left out of the shares of the heat above. Our own correction for the longest sound waves, which phono3py's mesh samples poorly, gives 8% of the conductivity. In grains of 100 nm, whose walls scatter every phonon, it is 3.00 W/(m K), or 89% as much. That includes 0.61 W/(m K) of tunnelling, which was calculated again with the walls' scattering added to the modes' widths. Of the heat in those grains, tunnelling aside, half is carried below 143 cm⁻¹ and nine tenths below 303, and the lowest three branches carry 39%. With tunnelling, the conductivity within such a grain is 3.14 W/(m K) along a, 3.14 along b and 2.70 along c. Tunnelling isn't calculated again for the mean values without four-phonon scattering and with one isotope of each element, but is held at 0.61 W/(m K).", "By the fitted force constants, the lowest optical mode at Γ is 85 cm⁻¹, moving the atoms mostly perpendicular to c, with 100% of its kinetic energy on O (100% on O2); and the lowest mode of the waves that double the cell, at q = (1/2, 0, 1/2), is 86 cm⁻¹, with 89% of its kinetic energy on Ba. A mode can be low because its atoms are heavy, so these shares needn't show which atom is held most loosely.", "At 600 K its phonons are strongly damped. Heat then also shifts their frequencies, which is left out, and can change the value by a third or more.", "A separate calculation of its harmonic spectrum, by frozen waves, found no imaginary mode at its own wavevectors.", "The remaining notes are on the crystal's structure and ground state.", "The crystal's relaxation began in space group Fm-3m with 10 atoms in the primitive cell, and didn't keep that symmetry.", "Against the structure on which the magnetic orders were first compared, the lowest one's relaxation strains the crystal by up to 1.4%."]}, "run_times": {"this_property": ["Drawing of randomly displaced supercells: 1 s on 4 vCPUs (AMD EPYC).", "r²SCAN+U single point, 46 runs (spin-polarised): from 90 s (60 atoms, 2×2×2 k-mesh) to 10 min (100 atoms, 12 k-points) on 16 vCPUs (AMD EPYC), summing to 3.3 h.", "r²SCAN+U single point, with its SCF unconverged (100 atoms, 6 k-points, spin-polarised): 14 min on 16 vCPUs (AMD EPYC).", "r²SCAN+U single point, 2 runs (100 atoms, spin-polarised): 16 min (12 k-points) and 29 min (6 k-points) on 32 vCPUs (Intel Xeon).", "PBEsol+U single point, 5 runs (20 atoms, spin-polarised): from 10 s (36 k-points) to 29 s (150 k-points) on 4 vCPUs (AMD EPYC), summing to 74 s.", "PBEsol+U single point (20 atoms, 256 k-points, spin-polarised): 16 s on 16 vCPUs (AMD EPYC).", "PBEsol+U search for the lowest filling of the orbitals, 2 runs (20 atoms, 8 k-points, spin-polarised, light settings): 7 to 36 s each on 4 vCPUs (AMD EPYC).", "PBEsol+U relaxation (20 atoms, 64 k-points, spin-polarised, 7 steps): 15 s on 16 vCPUs (AMD EPYC).", "PBEsol+U single point with band energies, 2 runs (20 atoms, 150 k-points, spin-polarised): 8 s (bands at 14 k-points) and 13 s (bands at 68 k-points) on 16 vCPUs (AMD EPYC).", "PBEsol+U DFPT permittivity and Born charges with their ground state (20 atoms, 150 k-points, further k-points of its own for the field's response, spin-polarised): 2.2 min on 16 vCPUs (AMD EPYC).", "phono3py and FourPhonon, phonon Boltzmann transport with three-phonon scattering and randomly sampled four-phonon processes, after a fit of force constants to given forces (10 atoms, 810 three-phonon q-points): 2.1 min on 16 vCPUs (Intel Xeon).", "Together these used 83 vCPU-hours."]}}